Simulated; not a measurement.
{"material": "amorphous Sb₂₂S₇₈", "nominal_atomic_percent": {"S": 78.0, "Sb": 22.0}, "how_its_cells_were_made": "A learned potential (a NEP) cooled 6 melts of about 100 atoms (starting temperature 1200 K) at 0.7 K/ps, under 0.3 GPa, and another, PET-MAD, annealed them. VASP, in r²SCAN+rVV10 without spin, then relaxed each glass's atoms and volume at 0 K. The melts were cooled under a load, which was chosen to bring six trial glasses near their measured densities. So fast a quench leaves more disorder than a real glass has, and the composition may really crystallise or unmix.", "cell": "Number 3 of 6. One cell's values scatter about the glass's.", "atoms_in_the_cell": {"S": 78, "Sb": 22}, "structure": {"method": "A learned potential's quench, last relaxed in r²SCAN+rVV10 by our DFT code.", "cubic_cell_side_angstrom": 13.948, "positions_angstrom": {"S": [[5.8, 6.14, 2.1], [6.22, 4.71, 12.91], [13.59, 13.34, 9.81], [10.46, 12.72, 7.66], [0.24, 10.86, 12.89], [9.62, 4.69, 10.49], [9.36, 5.31, 0.83], [10.79, 3.82, 0.84], [11.19, 10.19, 4.3], [9.91, 11.45, 3.13], [5.27, 9.5, 3.1], [1.35, 6.54, 11.62], [8.86, 11.48, 12.21], [12.39, 7.98, 11.59], [5.3, 11.49, 13.71], [9.25, 8.78, 10.34], [3.11, 5.68, 7.26], [3.64, 11.98, 4.59], [5.5, 2.78, 4.5], [8.57, 11.93, 4.53], [4.77, 12.1, 6.3], [5.08, 10.14, 6.88], [7.93, 8.16, 4.54], [2.64, 2.4, 9.22], [4.66, 11.94, 10.0], [12.59, 7.97, 2.2], [12.84, 9.83, 3.18], [6.91, 8.35, 13.59], [1.06, 6.41, 13.63], [3.66, 8.69, 1.82], [4.5, 1.53, 9.27], [6.39, 6.48, 10.14], [11.04, 2.68, 6.32], [8.94, 8.21, 2.71], [1.97, 0.07, 1.85], [7.78, 13.13, 1.06], [3.7, 6.47, 5.43], [3.52, 9.2, 11.96], [3.04, 12.67, 10.94], [0.42, 12.65, 2.08], [8.99, 6.91, 7.79], [2.34, 10.12, 1.53], [13.77, 2.62, 13.85], [11.35, 1.36, 11.97], [8.66, 9.98, 1.89], [0.07, 11.97, 6.13], [5.09, 1.52, 1.35], [1.34, 6.84, 3.08], [2.55, 13.8, 13.84], [2.6, 5.51, 3.93], [7.33, 0.62, 8.11], [5.55, 2.26, 10.8], [11.67, 13.87, 4.3], [8.97, 13.14, 10.95], [1.84, 6.96, 8.16], [8.12, 2.14, 13.29], [13.23, 12.59, 12.9], [11.17, 7.05, 12.94], [12.66, 5.38, 7.16], [8.7, 1.92, 8.96], [13.94, 2.98, 3.8], [2.87, 3.56, 12.37], [4.97, 11.47, 3.05], [13.95, 6.75, 6.72], [10.23, 10.1, 11.57], [13.14, 6.52, 3.48], [12.76, 13.15, 1.0], [9.17, 3.67, 6.24], [8.57, 1.93, 3.1], [13.69, 3.21, 10.11], [9.21, 4.91, 4.64], [13.58, 1.24, 6.96], [1.68, 10.5, 8.79], [6.39, 4.2, 7.58], [13.11, 8.62, 7.08], [2.63, 1.2, 5.18], [4.46, 1.75, 5.95], [13.43, 6.45, 10.69]], "Sb": [[6.26, 0.37, 13.45], [8.25, 12.35, 8.72], [9.69, 0.12, 5.73], [11.97, 3.69, 12.43], [8.86, 6.71, 11.86], [2.82, 11.35, 13.2], [6.53, 6.64, 7.72], [1.09, 2.95, 6.01], [9.52, 1.0, 0.99], [1.37, 1.84, 11.44], [1.26, 9.9, 6.45], [6.38, 0.76, 3.29], [1.17, 13.44, 7.85], [5.06, 6.72, 13.83], [5.95, 9.92, 11.93], [3.95, 9.66, 9.11], [12.1, 1.35, 9.55], [9.93, 7.14, 5.6], [1.71, 4.08, 0.47], [7.32, 3.92, 9.85], [11.59, 2.38, 3.87], [7.1, 4.13, 1.16]]}}, "density": {"method": "The volume that VASP's r²SCAN+rVV10 gave after the learned potential's quench.", "known_error": "It was about 4% under the measured density in 32 chalcogenide glasses and films.", "g_per_cm3": 3.17}, "thermal_conductivity": {"method": "Calculated by the harmonic theory of Allen and Feldman, in r²SCAN+rVV10 without spin, by our plane-wave PAW DFT code. That relaxed the cell's atoms again at its volume, to 0.003 eV/Å, and found its force constants by perturbation theory, at 300 eV and Γ. They were interpolated to 4×4×4 wavevectors, with the long-ranged forces of the Born charges. A mode's diffusivity sums its couplings to the others by the heat flux, and we gave that sum's delta function a Gaussian's standard deviation of 0.53 meV, which is four spacings of the lower half of the modes. The modes have Bose–Einstein statistics, and the structure is frozen at every temperature. Anharmonicity, the long free paths of sound waves, any electrons' heat and a film's interfaces are left out.", "known_error": "It usually reads low, and it failed its check on changes. For about 35 chalcogenide glasses and films at room temperature, it gave a median of about 0.75 of the measured value, and 0.6 to 1.15 for eight in ten. Most bulk selenides read about 0.7, as did Ge₂Sb₂Te₅, the best-measured film, while one laboratory's films and two Te-rich glasses mostly read high. It followed the changes among bulk Ge–Ga–Se glasses, but among like tellurides it did worse than assuming none. Other temperatures are unchecked, and many such glasses soften or crystallise below 600 K.", "at_300_k_w_per_m_k": 0.165, "along_x_y_and_z_at_300_k_w_per_m_k": [0.162, 0.181, 0.151], "by_temperature_w_per_m_k": {"100 K": 0.14, "150 K": 0.153, "200 K": 0.16, "250 K": 0.163, "300 K": 0.165, "400 K": 0.167, "500 K": 0.168, "600 K": 0.169}}, "run_times": ["r²SCAN+rVV10 relaxation, perturbation theory with a field and Allen–Feldman sums in our DFT code (100 atoms): 727 s on 16 vCPUs (AMD EPYC)."]}